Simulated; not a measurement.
{"formula": "HoMoO4Cl", "space_group": "C2/m", "property": "lattice thermal conductivity", "of": {"temperature_K": 600}, "method": {"name": "the phonons' Boltzmann equation with three-phonon, four-phonon and isotope scattering, and wave-like tunnelling between branches, on forces from r²SCAN", "program": "Our DFT code, phono3py 4.13 and FourPhonon 1.3, with our own scripts for the force constants", "known_error": "In our tests near 300 K, some in PBEsol, crystals that were too anharmonic for this method or had imaginary modes came out at 0.3 to 4 times the measured value."}, "notes": ["The crystal is taken as perfectly ordered, and any mixing of its elements on one kind of site, as in a solid solution, would usually lower the conductivity, and greatly if their masses differ widely.", "An element's sites are numbered in the order in which the structure lists them.", "Wavevectors q are in the reciprocal axes of the conventional cell.", "Our tests of these vibrations against measurement had no crystal with a partly filled 4f shell in the core.", "The remaining notes are on the crystal's structure and ground state.", "Ho is calculated as trivalent, with its 4f electrons held in the core, so their moment and levels are left out. Its PAW file is pslibrary's, regenerated with an added f projector that was set by agreement with VASP.", "The gap in r²SCAN is usually too narrow, but the 4f levels that are left out, above all Pr's and Tb's, can really lie inside a wide gap, and make the real one narrower still."], "caution": "Some of these results are doubtful; see the notes after them.", "structure": {"cell": {"a": 10.189, "b": 7.191, "c": 6.801, "beta": 107.34}, "sites": [["Ho", "4i", 0.2229, 0, 0.1104], ["Mo", "4i", 0.3625, 0, 0.7314], ["O", "4i", 0.2955, 0, 0.4644], ["O", "4i", 0.4576, 0, 0.1996], ["O", "8j", 0.2003, 0.3098, 0.1533], ["Cl", "4i", 0.0091, 0, 0.764]], "relaxed_in": "r²SCAN", "starting_structure": "a calculated one from the Materials Project"}, "values": {"conductivity_W_per_m_K": null}, "ground_state": {"method": "r²SCAN", "program": "our DFT code", "energy_above_hull_meV_per_atom": 0, "magnetic_order_without_4f_moments": "none"}, "notes_on_the_results": {"notes": ["The conductivity isn't settled, since at 600 K the calculated widths of its phonons are on average 10.5% of their frequencies, and we trust this perturbation theory only up to 8%. Without four-phonon scattering, whose calculated rates are unsure once they are so high, the mean width would be 6.3%. The fitted force constants give no imaginary phonon.", "The solution itself came to 1.18 W/(m K), as a mean over directions. That and the figures below may be far off, and count as no values. In our tests, crystals that were too anharmonic mostly came out at 0.4 to 0.9 times their measured conductivities, but CuI at 4 times. The force constants were fitted to the forces in 100 randomly displaced supercells, with Born charges found by perturbation theory in our DFT code with r²SCAN.", "By direction, the solution came to 1.16 W/(m K) along a, 1.01 along b and 1.31 along c, and its principal values are 1.01, 1.13 and 1.40. The lowest lies along b.", "The heat capacity is 2.25 MJ/(m³ K). In displacements as large as classical thermal motion's, the cubic forces are 20% of the harmonic ones. The strongest bonds set that figure, which says little of a loosely held atom. Over all the modes, most of which carry little heat, the phonons' widths are on average 10.5% of their frequencies, and would be 6.3% without four-phonon scattering. Four-phonon collisions make 30% of the scattering of those that carry the heat.", "Half of the heat is carried by phonons below 48 cm⁻¹, and nine tenths below 319, in a spectrum that reaches 999 and whose widest gap runs from 428 to 771. Half is carried by free paths of over 4.3 nm, in modes that hold 1.0% of the heat capacity. Half is carried by phonons that are faster than 2.6 km/s, and half by those that live longer than 1.7 ps. These medians follow whichever modes still carry the heat, so more scattering can raise them.", "By frequency, in steps of 100 cm⁻¹ from zero, the shares of the heat are 75, 10, 4, 3, 0, 0, 0, 1 and 4%, with 2% above 900. By branch, counted from the lowest at each wavevector, the first 6 carry 19, 35, 14, 2, 3 and 1%, and the other 36 together 26%.", "These are the 8 modes with the largest shares of the heat on this mesh of 630 wavevectors, each with its number of equivalent wavevectors, its frequency, speed and lifetime, and their joint share: branch 2 at q = (1/5, 0, 0), ×2, 18 cm⁻¹, 2.6 km/s, 22 ps, 2.3%; branch 2 at q = (0, 0, 1/9), ×2, 15 cm⁻¹, 2.9 km/s, 22 ps, 2.2%; branch 2 at q = (0, 1/7, 1/9), ×4, 28 cm⁻¹, 3.8 km/s, 6.4 ps, 2.2%; branch 2 at q = (1/5, 1/7, −1/9), ×4, 33 cm⁻¹, 3.3 km/s, 7.0 ps, 1.8%; branch 3 at q = (1/5, 0, 0), ×2, 39 cm⁻¹, 5.5 km/s, 3.9 ps, 1.8%; branch 2 at q = (1/5, 1/7, 0), ×4, 33 cm⁻¹, 3.3 km/s, 6.0 ps, 1.7%; branch 3 at q = (0, 1/7, 0), ×2, 37 cm⁻¹, 5.2 km/s, 4.0 ps, 1.7%; branch 3 at q = (0, 0, 1/9), ×2, 29 cm⁻¹, 5.0 km/s, 5.4 ps, 1.6%. The modes nearest Γ also stand for the longer waves that the mesh misses, so their shares, and those of the lowest frequencies, depend on the mesh. The four-phonon rates are sampled at random, so the lifetime and share of a mode that is scattered mostly that way can be far off.", "It would be 35% higher without four-phonon scattering, the same with one isotope of each element, and the same by relaxation times, which treat every collision as resisting the flow. Tunnelling between modes gives 41% of it, or 0.48 W/(m K), which is left out of the shares of the heat above. Our own correction for the longest sound waves, which phono3py's mesh samples poorly, gives 7% of the conductivity. In grains of 100 nm, whose walls scatter every phonon, it is 1.11 W/(m K), or 94% as much. That includes 0.48 W/(m K) of tunnelling, which was calculated again with the walls' scattering added to the modes' widths. Of the heat in those grains, tunnelling aside, half is carried below 52 cm⁻¹ and nine tenths below 341, and the lowest three branches carry 65%. With tunnelling, the conductivity within such a grain is 1.09 W/(m K) along a, 0.95 along b and 1.24 along c. Tunnelling isn't calculated again for the mean values without four-phonon scattering and with one isotope of each element, but is held at 0.48 W/(m K).", "By the fitted force constants, the lowest optical mode at Γ is 54 cm⁻¹, moving the atoms mostly along b, with 77% of its kinetic energy on Cl and 13% on Ho; and the lowest mode of the waves that double the cell, at q = (0, 0, 1/2), is 34 cm⁻¹, moving the atoms mostly along b, with 44% of its kinetic energy on Ho, 24% on Cl, 16% on Mo and 15% on O (10% on O3). Under 40 cm⁻¹ the fit can be off by tens of cm⁻¹, and can hide a weak instability. A mode can be low because its atoms are heavy, so these shares needn't show which atom is held most loosely.", "At 600 K its phonons are strongly damped. Heat then also shifts their frequencies, which is left out, and can change the value by a third or more. The 4f levels of Ho, which scatter phonons and hold heat in a real crystal, are left out.", "A separate calculation of its harmonic spectrum, by frozen waves, found no imaginary mode at its own wavevectors."]}, "run_times": {"this_property": ["Drawing of randomly displaced supercells: 2 s on 4 vCPUs (AMD EPYC).", "Our DFT code, r²SCAN single point, 56 runs: from 9 s (56 atoms, 2×2×2 k-mesh) to 18 s (70 atoms, 9 k-points) on 16 vCPUs (AMD EPYC), summing to 11 min.", "Our DFT code, r²SCAN single point, 48 runs: from 16 s (56 atoms, 2 k-points) to 32 s (42 atoms, 2×2×2 k-mesh) on 4 vCPUs (AMD EPYC), summing to 18 min.", "Our DFT code, r²SCAN DFPT permittivity and Born charges with their ground state (14 atoms, 48 k-points): 89 s on 16 vCPUs (AMD EPYC).", "phono3py and FourPhonon, phonon Boltzmann transport with three-phonon scattering and randomly sampled four-phonon processes, after a fit of force constants to given forces (14 atoms, 630 three-phonon q-points): 8.3 min on 16 vCPUs (AMD EPYC).", "Together these used 6.8 vCPU-hours."]}}